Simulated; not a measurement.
{"formula": "Na4Sn2Si3O12", "space_group": "R-3c", "property": "effective masses", "method": {"name": "r²SCAN without spin–orbit coupling or phonons, as the bare bands' conductivity masses, averaged over each edge's carriers at 300 K", "program": "The DFT code and BoltzTraP2 26.3.1", "known_error": "In our tests against HSE06 with spin–orbit coupling, r²SCAN's mean masses were 8% off for the electrons of 12 semiconductors and 13% off for the holes of nine, which were mostly too light."}, "notes": ["A carrier's mass is the harmonic mean over directions.", "The distance to the next band is the least at one k-point, among the states within 0.1 eV of the edge.", "The remaining notes are on the crystal's structure and ground state.", "The gap in r²SCAN is typically 20 to 30% too narrow, by our tests."], "values": {"electron_mass_mₑ": 0.43, "electron_masses_by_direction_mₑ": {"in the ab plane": 0.42, "along c": 0.44}, "electron_density_of_states_mass_mₑ": 0.42, "effective_density_of_conduction_states_at_300_K_per_cm3": 6.9e+18, "conduction_bottom_at": "Γ", "distance_to_the_next_conduction_band_eV": 1.29, "hole_mass_mₑ": 2.2, "hole_masses_by_direction_mₑ": {"in the ab plane": 1.6, "along c": 6.7}, "hole_density_of_states_mass_mₑ": 2.4, "effective_density_of_valence_states_at_300_K_per_cm3": 9.3e+19, "valence_top_at": "Γ", "distance_to_the_next_valence_band_eV": 0.07}, "structure": {"cell": {"a": 9.07, "c": 21.816}, "sites": [["Na", "6b", 0, 0, 0], ["Na", "18e", 0.3686, 0, 0.25], ["Sn", "12c", 0, 0, 0.1456], ["Si", "18e", 0.7054, 0, 0.25], ["O", "36f", 0.0203, 0.1839, 0.4157], ["O", "36f", 0.024, 0.2066, 0.689]], "relaxed_in": "r²SCAN", "starting_structure": "a calculated one from the Materials Project"}, "ground_state": {"method": "r²SCAN", "program": "dft", "energy_above_hull_meV_per_atom": 5, "magnetic_order": "none"}, "run_times": {"this_property": ["r²SCAN single point with band energies, 5 runs (42 atoms, 3×3×3 k-mesh): from 12 s (bands at 19 k-points) to 62 s (bands at 320 k-points) on 16 vCPUs (AMD EPYC), summing to 3.3 min.", "BoltzTraP2, band interpolation and Boltzmann transport (42 atoms, 9 bands, 196 irreducible k-points): 5 s on 4 vCPUs (AMD EPYC).", "Together these used 53 vCPU-minutes."]}}